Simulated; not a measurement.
{"formula": "Ca2PtO4", "space_group": "Pbca", "property": "effective masses", "method": {"name": "r²SCAN without spin–orbit coupling or phonons, as the bare bands' conductivity masses, averaged over each edge's carriers at 300 K", "program": "The DFT code and BoltzTraP2 26.3.1"}, "notes": ["A carrier's mass is the harmonic mean over directions.", "The distance to the next band is the least at one k-point, among the states within 0.1 eV of the edge.", "Spin–orbit coupling on its heavy atoms can change the masses markedly.", "Values are capped at 50 mₑ. A heavier mass is only rough, and the interpolation's noise can make it far too light.", "The remaining notes are on the crystal's structure and ground state.", "In our tests on compounds of Rh, Ir, Pd, Pt or Au with oxygen or a halogen, the gap in r²SCAN was typically 30 to 50% narrower than HSE06's, which may itself be too wide."], "caution": "Some of these results are doubtful; see the notes after them.", "values": {"electron_mass_mₑ": 2.3, "electron_masses_by_direction_mₑ": {"along b": 1.4, "along a": 1.7, "along c": "over 50"}, "electron_density_of_states_mass_mₑ": 4.4, "effective_density_of_conduction_states_at_300_K_per_cm3": 2.3e+20, "conduction_bottom_at": "Γ", "distance_to_the_next_conduction_band_eV": 0.0, "hole_mass_mₑ": 2.2, "hole_masses_by_direction_mₑ": {"along b": 2.1, "along c": 2.2, "along a": 2.5}, "hole_density_of_states_mass_mₑ": 2.2, "effective_density_of_valence_states_at_300_K_per_cm3": 8e+19, "valence_top_at": "Γ", "distance_to_the_next_valence_band_eV": 0.03}, "structure": {"cell": {"a": 5.168, "b": 5.68, "c": 12.088}, "sites": [["Ca", "8c", -0.0039, 0.0764, 0.3471], ["Pt", "4a", 0, 0, 0], ["O", "8c", 0.0659, 0.0164, 0.8339], ["O", "8c", 0.181, 0.1937, 0.5357]], "relaxed_in": "r²SCAN", "starting_structure": "a calculated one from the Alexandria database"}, "ground_state": {"method": "r²SCAN", "program": "dft", "energy_above_hull_meV_per_atom": 36, "magnetic_order": "none"}, "notes_on_the_results": {"notes": ["Electrons, whose edge lies at Γ: 1.37 mₑ along b, 1.74 along a and 190 along c, with a harmonic mean of 2.29. Their density-of-states mass, with all bands and valleys, is 4.37 mₑ. At the edge's own wavevector, the next band lies 0.02 eV higher. Among the states within 0.1 eV of the edge, that vertical distance falls to zero.", "The gap of these bands, 1.26 eV, is well under HSE06's with spin–orbit coupling, 2.31, so their edges may be other states than the real ones, or have other shapes.", "The remaining notes are on the crystal's structure and ground state.", "The crystal lies 36 meV per atom above another structure of this formula, one from OQMD in space group Pbam."], "on_the_method": {"known_error": "These bands' gap is far from HSE06's, which our tests don't cover, and a light band's mass can then be off by a factor of two or more."}}, "run_times": {"this_property": ["r²SCAN single point with band energies, 5 runs (28 atoms, 24 k-points): from 9 s (bands at 40 k-points) to 67 s (bands at 320 k-points) on 16 vCPUs, summing to 2.8 min.", "BoltzTraP2, band interpolation and Boltzmann transport (28 atoms, 10 bands, 473 irreducible k-points): 5 s on 4 vCPUs (AMD EPYC).", "Together these used 46 vCPU-minutes."]}}